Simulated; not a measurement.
{"formula": "WMoB2", "space_group": "Pmc2_1", "property": "plasma frequency and Fermi velocity", "method": {"name": "r²SCAN", "program": "The DFT code and BoltzTraP2 26.3.1", "known_error": "In our tests on 28 metals, its plasma frequencies missed the measured ones by 13% in the median and were mostly too high, most of all in the magnets Fe and FeSn, at 1.7 and 2.6 times the measured."}, "notes": ["BoltzTraP2 interpolated the bands from 400 irreducible k-points. The sums over the Fermi surface are at 300 K, without spin–orbit coupling. The plasma frequency is Drude's, unscreened. All electrons are taken to have one mean free path λ, which isn't calculated. Correlations that make electrons heavier are left out."], "values": {"plasma_frequency_eV": 6.13, "rms_fermi_velocity_1e5_m_per_s": 5.71, "resistivity_times_mean_free_path_1e-16_ohm_m2": 8.49, "lowest_plasma_frequency_eV": 4.95, "highest_plasma_frequency_eV": 6.74, "resistivity_times_mean_free_path_along_best_axis_1e-16_ohm_m2": 6.1, "resistivity_times_mean_free_path_along_worst_axis_1e-16_ohm_m2": 14.8}, "structure": {"cell": {"a": 3.071, "b": 4.514, "c": 5.976}, "sites": [["W", "2a", 0, 0.1359, 0], ["Mo", "2b", 0.5, 0.3614, 0.3578], ["B", "2a", 0, 0.3514, 0.6462], ["B", "2b", 0.5, 0.1493, 0.7129]], "relaxed_in": "r²SCAN", "starting_structure": "a calculated one from the Alexandria database"}, "ground_state": {"method": "r²SCAN", "program": "dft", "energy_above_hull_meV_per_atom": 37, "magnetic_order": "none"}, "notes_on_the_results": {"notes": ["The plasma frequency is 6.74 eV along a, 6.53 along b and 4.95 along c, with a root mean square of 6.13. On their own k-mesh, these sums have 0.46 states per eV and atom at the Fermi level.", "The resistivity times λ is 6.10 × 10⁻¹⁶ Ω m² along a, 8.21 along b and 14.8 along c, with a harmonic mean of 8.49.", "The remaining notes are on the crystal's structure and ground state.", "The crystal lies 37 meV per atom above another structure of this formula, one from OQMD in space group I4_1md."]}, "run_times": {"this_property": ["r²SCAN single point with band energies (8 atoms, 540 k-points, bands at 160 k-points): 14 s on 4 vCPUs (Intel Xeon).", "r²SCAN single point with band energies, 2 runs (8 atoms, 540 k-points): 11 s (bands at 400 k-points) and 13 s (bands at 320 k-points) on 16 vCPUs (Intel Xeon).", "BoltzTraP2, band interpolation and Boltzmann transport, 2 runs (8 atoms, 6 bands): 8 s (160 irreducible k-points) and 8 s (400 irreducible k-points) on 4 vCPUs (AMD EPYC).", "Together these used 8.4 vCPU-minutes."]}}